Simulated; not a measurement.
{"material": "amorphous Ge₂₀Te₇₄Se₆", "nominal_atomic_percent": {"Ge": 20.0, "Se": 6.0, "Te": 74.0}, "how_its_cells_were_made": "A learned potential (a NEP) cooled 6 melts of about 100 atoms (starting temperature 1200 K) at 0.7 K/ps, under 0.3 GPa, and another, PET-MAD, annealed them. VASP, in r²SCAN+rVV10 without spin, then relaxed each glass's atoms and volume at 0 K. The melts were cooled under a load, which was chosen to bring six trial glasses near their measured densities. So fast a quench leaves more disorder than a real glass has, and the composition may really crystallise or unmix.", "cell": "Number 3 of 6. One cell's values scatter about the glass's.", "atoms_in_the_cell": {"Ge": 20, "Se": 6, "Te": 74}, "structure": {"method": "A learned potential's quench, last relaxed in r²SCAN+rVV10 by our DFT code.", "cubic_cell_side_angstrom": 15.402, "positions_angstrom": {"Ge": [[3.19, 1.67, 3.07], [1.45, 12.82, 6.94], [10.71, 5.25, 9.86], [14.0, 14.6, 8.5], [10.78, 14.6, 1.42], [8.88, 5.68, 6.49], [3.39, 1.85, 7.97], [5.35, 15.14, 11.32], [11.12, 6.16, 5.34], [14.7, 1.49, 3.54], [4.36, 11.27, 5.23], [11.07, 11.55, 14.69], [6.14, 3.42, 5.07], [15.12, 6.45, 15.23], [1.53, 3.99, 10.66], [2.45, 9.41, 7.99], [3.22, 5.22, 3.3], [12.31, 6.56, 12.73], [14.12, 10.6, 7.97], [6.71, 6.77, 3.43]], "Se": [[12.58, 6.65, 10.38], [15.07, 11.52, 6.01], [2.92, 13.2, 5.11], [0.72, 15.03, 7.47], [3.8, 3.55, 1.71], [7.37, 4.48, 3.3]], "Te": [[10.47, 13.29, 10.97], [0.11, 8.52, 8.78], [13.22, 6.92, 6.81], [8.12, 12.96, 12.55], [2.35, 15.12, 1.54], [4.16, 8.2, 11.64], [6.0, 11.43, 7.27], [5.45, 13.42, 1.66], [13.56, 4.34, 0.23], [3.15, 15.18, 9.84], [9.04, 12.56, 0.67], [7.06, 1.41, 10.36], [4.81, 0.08, 13.81], [1.34, 11.3, 1.72], [6.69, 5.32, 14.95], [0.12, 1.36, 1.05], [9.88, 7.18, 13.43], [10.44, 8.48, 4.25], [1.38, 2.39, 4.88], [9.23, 0.54, 3.15], [6.17, 12.74, 10.64], [6.0, 8.04, 14.79], [5.37, 1.01, 4.39], [0.2, 7.71, 2.06], [5.57, 10.96, 2.93], [10.41, 12.07, 6.41], [0.75, 12.95, 15.0], [7.03, 2.4, 0.56], [9.71, 3.15, 0.77], [1.17, 0.06, 11.83], [10.78, 1.01, 14.74], [13.64, 13.73, 0.85], [0.58, 5.29, 3.41], [4.29, 7.87, 8.93], [7.94, 3.24, 6.97], [8.34, 13.65, 4.46], [7.06, 5.51, 10.97], [4.34, 7.43, 2.43], [2.94, 9.06, 5.44], [14.89, 3.35, 9.12], [7.63, 0.43, 14.03], [9.17, 7.01, 8.73], [2.05, 5.7, 14.17], [2.38, 9.47, 15.29], [11.7, 9.72, 7.51], [6.64, 9.38, 12.43], [12.28, 2.46, 3.63], [5.37, 4.25, 12.76], [1.26, 6.44, 11.64], [13.94, 12.38, 9.84], [11.97, 5.16, 3.1], [2.7, 11.79, 8.98], [10.28, 11.97, 3.41], [5.87, 0.72, 7.93], [13.47, 0.6, 10.69], [9.39, 4.27, 11.94], [13.95, 8.26, 13.79], [13.15, 4.12, 12.94], [10.57, 9.81, 12.82], [6.78, 7.29, 5.98], [5.98, 11.68, 14.76], [8.18, 10.05, 6.19], [3.91, 3.87, 9.63], [12.29, 15.4, 6.66], [13.64, 14.6, 4.36], [12.9, 11.04, 1.07], [10.84, 0.92, 9.77], [11.33, 3.32, 8.23], [12.09, 13.59, 13.32], [3.97, 4.71, 5.76], [8.63, 7.97, 2.13], [3.41, 11.53, 13.74], [15.17, 4.85, 6.81], [1.58, 2.59, 12.92]]}}, "density": {"method": "The volume that VASP's r²SCAN+rVV10 gave after the learned potential's quench.", "known_error": "It was about 4% under the measured density in 32 chalcogenide glasses and films.", "g_per_cm3": 5.17}, "thermal_conductivity": {"method": "Calculated by the harmonic theory of Allen and Feldman, in r²SCAN+rVV10 without spin, by our plane-wave PAW DFT code. That relaxed the cell's atoms again at its volume, to 0.003 eV/Å, and found its force constants by perturbation theory, at 300 eV and Γ. They were interpolated to 4×4×4 wavevectors. The long-ranged forces of the Born charges are left out in this cell, where the filled and empty levels at that k-point, which may be a defect's, lie within 0.5 eV, and the levels there are smeared by 0.05 eV. A mode's diffusivity sums its couplings to the others by the heat flux, and we gave that sum's delta function a Gaussian's standard deviation of 0.27 meV, which is four spacings of the lower half of the modes. The modes have Bose–Einstein statistics, and the structure is frozen at every temperature. Anharmonicity, the long free paths of sound waves, any electrons' heat and a film's interfaces are left out.", "known_error": "It usually reads low, and it failed its check on changes. For about 35 chalcogenide glasses and films at room temperature, it gave a median of about 0.75 of the measured value, and 0.6 to 1.15 for eight in ten. Most bulk selenides read about 0.7, as did Ge₂Sb₂Te₅, the best-measured film, while one laboratory's films and two Te-rich glasses mostly read high. It followed the changes among bulk Ge–Ga–Se glasses, but among like tellurides it did worse than assuming none. Other temperatures are unchecked, and many such glasses soften or crystallise below 600 K.", "at_300_k_w_per_m_k": 0.114, "along_x_y_and_z_at_300_k_w_per_m_k": [0.129, 0.115, 0.0979], "by_temperature_w_per_m_k": {"100 K": 0.109, "150 K": 0.112, "200 K": 0.113, "250 K": 0.114, "300 K": 0.114, "400 K": 0.115, "500 K": 0.115, "600 K": 0.115}}, "run_times": ["r²SCAN+rVV10 relaxation, perturbation theory and Allen–Feldman sums in our DFT code (100 atoms): 2,975 s on 16 vCPUs (AMD EPYC)."]}